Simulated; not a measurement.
{"material": "amorphous Al₇₂Si₁₈Y₁₀ oxide", "family": "silicate glasses and oxynitrides", "design": {"base": "Al", "second": "Si", "second_percent": 18, "third": "Y", "third_percent": 10, "fourth": null, "fourth_percent": 0, "nitrogen": 0}, "nominal_atomic_percent": {"Al": 27.8, "O": 61.39, "Si": 6.95, "Y": 3.86}, "method": "The learned potential PET-MAD-S 1.6 cooled 6 melts of about 101 atoms (starting temperature 3100 to 3700 K) at 69 to 81 K/ps, with its pressure corrected to DFT's, to 45% of their starting temperature, and then to 300 K in a few ps. r²SCAN+rVV10 then relaxed each glass's atoms and volume at 0 K. Springs kept the hot anions from pairing. So fast a quench leaves more disorder than a real glass has, and the composition may really crystallise or unmix. VASP then calculated the cells in r²SCAN+rVV10 at one k-point, without spin. A cell counts as relaxed if no force is over 0.15 eV/Å. A learned potential proposes how the ions follow a strain or a field, and directions in which it slides are pinned. That can leave one cell's modulus a fifth too high. The moduli are Voigt's averages, an upper bound. Neighbours are counted within 1.32 times the cation's usual distance to its three nearest anions, and their means are over the cations. The mean bond length averages each kind of bond's median. The formation energy is from the elements' crystals and molecules, whose runs had their own cutoff and k-meshes, with no correction. The electrons' responses are plain r²SCAN's. The spectrum is of independent electrons on a finer mesh, with the empty bands raised by HSE06's shift. Tauc's line is fitted where α is 30,000 to 200,000 per cm, and no gap is given where it ends well below the cells' lowest transitions. The index is at 633 nm, from ε∞ in a finite field, with that spectrum's dispersion.", "check_against_measurements": {"summary": "Against measurements on dense films and bulk glasses of oxides and oxynitrides, this method's mean error, and its root-mean-square error in a change, were: density 1% low and 5% (45 cases); Young's modulus 18% low and 21% (29 cases); index 1% high and 3% (34 cases); dielectric constant κ 3% low and 37% (76 cases); Tauc gap 13% low and 23% (31 cases, and 1 with no value). Over amorphous materials of all sorts, they were 1% high and 2% for 50 bond lengths, and 1% high and 13% for 53 coordination numbers. No formation energy or thermal conductivity was compared.", "properties": {"density": {"bar": "met", "least_change_taken_as_resolved": "12%"}, "Young's modulus": {"bar": "missed, with an error in a change of 21% (23% among films), against a bar of 11% and 64% for predicting no change", "least_change_taken_as_resolved": "26%"}, "refractive index": {"bar": "missed, with an error in a change of 4.1% among films, against a bar of 3.5% and 19% for predicting no change", "least_change_taken_as_resolved": "7%"}, "dielectric constant κ": {"bar": "missed, with an error in a change of 37% (45% among films), against a bar of 15% and 90% for predicting no change", "least_change_taken_as_resolved": "45%"}, "Tauc gap": {"bar": "missed, with an error in a change of 23%, against a bar of 9% and 39% for predicting no change", "least_change_taken_as_resolved": "26%"}, "mean bond length": {"bar": "missed, with an error in a change of 2.7% among films, against a bar of 2% and 22% for predicting no change", "least_change_taken_as_resolved": "4%"}, "mean coordination number": {"bar": "missed, with an error in a change of 13% (15% among films), against a bar of 10% and 69% for predicting no change", "least_change_taken_as_resolved": "17%"}}}, "density_g_per_cm3": {"mean": 3.272, "standard_error": 0.029, "cells": 6}, "youngs_modulus_gpa": {"mean": 129.627, "standard_error": 6.009, "cells": 6}, "refractive_index": {"mean": 1.678, "standard_error": 0.008, "cells": 4}, "static_dielectric_constant": {"mean": 8.946, "standard_error": 0.291, "cells": 4}, "tauc_gap_ev": {"mean": 6.084, "standard_error": 0.075, "cells": 4}, "mean_coordination": {"mean": 4.709, "standard_error": 0.022, "cells": 6}, "mean_bond_length_angstrom": {"mean": 1.857, "standard_error": 0.004, "cells": 6}, "formation_energy_ev_per_atom": {"mean": -3.234, "standard_error": 0.003, "cells": 6}, "reuss_lower_bound_on_youngs_modulus_gpa": 116.237, "neighbours": {"Al": {"O": {"number": 4.577, "median_distance_angstrom": 1.807}}, "O": {"Al": {"number": 2.067, "median_distance_angstrom": 1.807}, "Si": {"number": 0.462, "median_distance_angstrom": 1.632}, "Y": {"number": 0.433, "median_distance_angstrom": 2.334}}, "Si": {"O": {"number": 4.095, "median_distance_angstrom": 1.632}}, "Y": {"O": {"number": 6.708, "median_distance_angstrom": 2.334}}}, "spectrum": {"note": "Near and below the gap it includes the defect states that so fast a quench leaves.", "photon_energy_ev": [5.1, 5.6, 6.1, 6.6, 7.1, 7.6, 8.1, 8.6, 9.1], "epsilon_2": [0.0, 0.007, 0.033, 0.109, 0.286, 0.523, 0.909, 1.297, 1.622]}, "notes_on_the_results": {"remarks": ["HSE06's highest filled and lowest empty levels at Γ, which may be a defect's, lie 5.92, 5.67, 5.35, 5.57 eV apart in the cells. It puts the six levels on each side of the gap 1.19 eV further apart, on average, than r²SCAN does.", "Tauc's line is fitted to the cells' mean r²SCAN spectrum of independent electrons, raised by that much, where α is 30,000 to 200,000 cm⁻¹. α first reaches 10,000 cm⁻¹ at 6.30 eV and 100,000 cm⁻¹ at 7.60 eV.", "The cells' own indices are 1.685, 1.658, 1.694, 1.676, and those cells' mean density is 3.282 g/cm³."]}, "run_times": ["melt and quench on the learned potential PET-MAD-S 1.6 (with VASP's single points, to correct its pressure), 6 runs (101 atoms): 6,396 to 10,352 s each on 4 vCPUs (AMD EPYC).", "r²SCAN+rVV10 relaxation in VASP, 6 runs (101 atoms): 193 to 562 s each on 16 vCPUs (AMD EPYC, Intel Xeon).", "r²SCAN response to a field in VASP, 4 runs (101 atoms): 478 to 968 s each on 16 vCPUs (AMD EPYC, Intel Xeon).", "r²SCAN+rVV10 force constants in VASP, 4 runs (101 atoms): 364 to 663 s each on 16 vCPUs (AMD EPYC).", "r²SCAN+rVV10 elastic constants in VASP, 6 runs (101 atoms): 318 to 957 s each on 16 vCPUs (AMD EPYC, Intel Xeon).", "HSE06 levels in VASP, 4 runs (101 atoms): 87 to 230 s each on 16 vCPUs (AMD EPYC, Intel Xeon).", "r²SCAN optical spectrum in VASP, 4 runs (101 atoms): 315 to 753 s each on 16 vCPUs (AMD EPYC)."]}